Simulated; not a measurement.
{"series": "Core levels after adsorption of AlCl3 on β-Si₃N₄(0001)", "what_changes": "how the surface is ended", "about": "These values are gathered from the members' own records, and the series may have further members that aren't given here. A pair of members is compared in the methods that have both. The methods disagree on it if two put it in opposite orders, each by more than any stated margin, and it's otherwise too close to tell if one is within that margin. Signs are counted likewise. A percentage is null where the mean size is within the margin. Agreement between methods doesn't show that they're right.", "quantities": [{"quantity": "Al 2p3/2 binding energy from the clean face's vacuum level, in eV", "methods_and_checks": ["Plane-wave PAW DFT in VASP 6.6.1, as the difference of total energies with and without a core hole, corrected on a surface for the hole's periodic images. Each functional takes the same structure, which r²SCAN+rVV10 in our DFT code relaxed, mostly from a learned potential's proposal. Each element's binding energies are tied to one measured line, so the functionals' agreement on their size shows little, and it's their changes between members that test them. The runs have a frozen core, and on our test molecules r²SCAN's 2p shifts of Al, Si, P and S were on average 6 to 7% larger than all-electron PySCF's, by up to 0.6 eV, and some metals' were off by as large a share or more. A small shift whose initial- and final-state parts nearly cancel can be off by a larger one. A member with unlike atoms of an element gives the sort that its note names. Unless the quantity names an element, that atom can be of another element from one member to the next, as the one that binds comes first. Outside metals each face has its own zero, its vacuum level, so a change of binding energy between faces includes that of their potentials, and spectra wouldn't show it as it stands. Members can differ in their site and coverage, and their own records have the known errors."], "members": [{"member": "bare β-Si₃N₄(0001)", "note": "2p3/2 of Al in AlCl3, bonded to 3 Cl, and to N of the surface; its sort is unchecked against measurements", "r²SCAN": 81.33, "HSE06": 81.29, "PBEsol": 81.06}, {"member": "β-Si₃N₄(0001) with 6.0 F and 6.0 NH per nm²", "note": "2p3/2 of Al in AlCl3, bonded to 3 Cl, and to F of the surface; its sort is unchecked against measurements", "r²SCAN": 81.0, "HSE06": 80.96, "PBEsol": 80.71}, {"member": "β-Si₃N₄(0001) with 6.0 NH₂ and 6.0 NH per nm²", "note": "2p3/2 of Al in AlCl3, bonded to 3 Cl, and to N of the surface; its sort is unchecked against measurements", "r²SCAN": 78.93, "HSE06": 78.87, "PBEsol": 78.68}, {"member": "β-Si₃N₄(0001) with 6.0 OH and 6.0 NH per nm²", "note": "2p3/2 of Al in AlCl3, bonded to 3 Cl, and to O of the surface; its sort is unchecked against measurements", "r²SCAN": 80.36, "HSE06": 80.3, "PBEsol": 80.12}], "agreement": {"margin": 0.1, "all methods": {"on_each_member's_sign": {"agree": 4, "disagree": 0}, "on_each_pair's_order": {"agree": 6, "disagree": 0}}, "HSE06 against r²SCAN": {"on_each_member's_sign": {"agree": 4, "disagree": 0}, "on_each_pair's_order": {"agree": 6, "disagree": 0}, "mean_difference": -0.05, "mean_absolute_difference_as_percent_of_the_mean_size": 0.1, "mean_absolute_difference_in_changes_between_members_as_percent_of_their_mean_size": 1.0}, "PBEsol against r²SCAN": {"on_each_member's_sign": {"agree": 4, "disagree": 0}, "on_each_pair's_order": {"agree": 6, "disagree": 0}, "mean_difference": -0.262, "mean_absolute_difference_as_percent_of_the_mean_size": 0.3, "mean_absolute_difference_in_changes_between_members_as_percent_of_their_mean_size": 2.2}}}, {"quantity": "shift from free AlCl3's Al bonded to 3 Cl, in eV", "methods_and_checks": ["Plane-wave PAW DFT in VASP 6.6.1, as the difference of total energies with and without a core hole, corrected on a surface for the hole's periodic images. Each functional takes the same structure, which r²SCAN+rVV10 in our DFT code relaxed, mostly from a learned potential's proposal. Each element's binding energies are tied to one measured line, so the functionals' agreement on their size shows little, and it's their changes between members that test them. The runs have a frozen core, and on our test molecules r²SCAN's 2p shifts of Al, Si, P and S were on average 6 to 7% larger than all-electron PySCF's, by up to 0.6 eV, and some metals' were off by as large a share or more. A small shift whose initial- and final-state parts nearly cancel can be off by a larger one. A member with unlike atoms of an element gives the sort that its note names. Unless the quantity names an element, that atom can be of another element from one member to the next, as the one that binds comes first. Outside metals each face has its own zero, its vacuum level, so a change of binding energy between faces includes that of their potentials, and spectra wouldn't show it as it stands. Members can differ in their site and coverage, and their own records have the known errors."], "members": [{"member": "bare β-Si₃N₄(0001)", "note": "2p3/2 of Al in AlCl3, bonded to 3 Cl, and to N of the surface; counted from free AlCl3's Al bonded to 3 Cl; its sort is unchecked against measurements", "r²SCAN": -1.31, "HSE06": -1.35, "PBEsol": -1.34}, {"member": "β-Si₃N₄(0001) with 6.0 F and 6.0 NH per nm²", "note": "2p3/2 of Al in AlCl3, bonded to 3 Cl, and to F of the surface; counted from free AlCl3's Al bonded to 3 Cl; its sort is unchecked against measurements", "r²SCAN": -1.64, "HSE06": -1.68, "PBEsol": -1.7}, {"member": "β-Si₃N₄(0001) with 6.0 NH₂ and 6.0 NH per nm²", "note": "2p3/2 of Al in AlCl3, bonded to 3 Cl, and to N of the surface; counted from free AlCl3's Al bonded to 3 Cl; its sort is unchecked against measurements", "r²SCAN": -3.71, "HSE06": -3.77, "PBEsol": -3.73}, {"member": "β-Si₃N₄(0001) with 6.0 OH and 6.0 NH per nm²", "note": "2p3/2 of Al in AlCl3, bonded to 3 Cl, and to O of the surface; counted from free AlCl3's Al bonded to 3 Cl; its sort is unchecked against measurements", "r²SCAN": -2.28, "HSE06": -2.34, "PBEsol": -2.28}], "agreement": {"margin": 0.1, "all methods": {"on_each_member's_sign": {"agree": 4, "disagree": 0}, "on_each_pair's_order": {"agree": 6, "disagree": 0}}, "HSE06 against r²SCAN": {"on_each_member's_sign": {"agree": 4, "disagree": 0}, "on_each_pair's_order": {"agree": 6, "disagree": 0}, "mean_difference": -0.05, "mean_absolute_difference_as_percent_of_the_mean_size": 2.2, "mean_absolute_difference_in_changes_between_members_as_percent_of_their_mean_size": 1.0}, "PBEsol against r²SCAN": {"on_each_member's_sign": {"agree": 4, "disagree": 0}, "on_each_pair's_order": {"agree": 6, "disagree": 0}, "mean_difference": -0.0275, "mean_absolute_difference_as_percent_of_the_mean_size": 1.2, "mean_absolute_difference_in_changes_between_members_as_percent_of_their_mean_size": 2.4}}}, {"quantity": "Cl 2p3/2 binding energy from the clean face's vacuum level, in eV", "methods_and_checks": ["Plane-wave PAW DFT in VASP 6.6.1, as the difference of total energies with and without a core hole, corrected on a surface for the hole's periodic images. Each functional takes the same structure, which r²SCAN+rVV10 in our DFT code relaxed, mostly from a learned potential's proposal. Each element's binding energies are tied to one measured line, so the functionals' agreement on their size shows little, and it's their changes between members that test them. The runs have a frozen core, and on our test molecules r²SCAN's 2p shifts of Al, Si, P and S were on average 6 to 7% larger than all-electron PySCF's, by up to 0.6 eV, and some metals' were off by as large a share or more. A small shift whose initial- and final-state parts nearly cancel can be off by a larger one. A member with unlike atoms of an element gives the sort that its note names. Unless the quantity names an element, that atom can be of another element from one member to the next, as the one that binds comes first. Outside metals each face has its own zero, its vacuum level, so a change of binding energy between faces includes that of their potentials, and spectra wouldn't show it as it stands. Members can differ in their site and coverage, and their own records have the known errors."], "members": [{"member": "bare β-Si₃N₄(0001)", "note": "2p3/2 of Cl in AlCl3, bonded to Al, and to Si of the surface; its sort is unchecked against measurements", "r²SCAN": 206.4, "HSE06": 206.39, "PBEsol": 206.35}, {"member": "β-Si₃N₄(0001) with 6.0 F and 6.0 NH per nm²", "note": "2p3/2 of Cl in AlCl3, bonded to Al; its sort is unchecked against measurements", "r²SCAN": 204.62, "HSE06": 204.61, "PBEsol": 204.62}, {"member": "β-Si₃N₄(0001) with 6.0 NH₂ and 6.0 NH per nm²", "note": "2p3/2 of Cl in AlCl3, bonded to Al; its sort is unchecked against measurements", "r²SCAN": 203.2, "HSE06": 203.16, "PBEsol": 203.2}, {"member": "β-Si₃N₄(0001) with 6.0 OH and 6.0 NH per nm²", "note": "2p3/2 of Cl in AlCl3, bonded to Al; its sort is unchecked against measurements", "r²SCAN": 204.68, "HSE06": 204.65, "PBEsol": 204.7}], "agreement": {"margin": 0.1, "all methods": {"on_each_member's_sign": {"agree": 4, "disagree": 0}, "on_each_pair's_order": {"agree": 5, "disagree": 0, "too_close_to_tell": 1}}, "HSE06 against r²SCAN": {"on_each_member's_sign": {"agree": 4, "disagree": 0}, "on_each_pair's_order": {"agree": 5, "disagree": 0, "too_close_to_tell": 1}, "mean_difference": -0.0225, "mean_absolute_difference_as_percent_of_the_mean_size": 0.0, "mean_absolute_difference_in_changes_between_members_as_percent_of_their_mean_size": 1.1}, "PBEsol against r²SCAN": {"on_each_member's_sign": {"agree": 4, "disagree": 0}, "on_each_pair's_order": {"agree": 5, "disagree": 0, "too_close_to_tell": 1}, "mean_difference": -0.0075, "mean_absolute_difference_as_percent_of_the_mean_size": 0.0, "mean_absolute_difference_in_changes_between_members_as_percent_of_their_mean_size": 2.2}}}, {"quantity": "shift from free AlCl3's Cl bonded to Al, in eV", "methods_and_checks": ["Plane-wave PAW DFT in VASP 6.6.1, as the difference of total energies with and without a core hole, corrected on a surface for the hole's periodic images. Each functional takes the same structure, which r²SCAN+rVV10 in our DFT code relaxed, mostly from a learned potential's proposal. Each element's binding energies are tied to one measured line, so the functionals' agreement on their size shows little, and it's their changes between members that test them. The runs have a frozen core, and on our test molecules r²SCAN's 2p shifts of Al, Si, P and S were on average 6 to 7% larger than all-electron PySCF's, by up to 0.6 eV, and some metals' were off by as large a share or more. A small shift whose initial- and final-state parts nearly cancel can be off by a larger one. A member with unlike atoms of an element gives the sort that its note names. Unless the quantity names an element, that atom can be of another element from one member to the next, as the one that binds comes first. Outside metals each face has its own zero, its vacuum level, so a change of binding energy between faces includes that of their potentials, and spectra wouldn't show it as it stands. Members can differ in their site and coverage, and their own records have the known errors."], "members": [{"member": "bare β-Si₃N₄(0001)", "note": "2p3/2 of Cl in AlCl3, bonded to Al, and to Si of the surface; counted from free AlCl3's Cl bonded to Al; its sort is unchecked against measurements", "r²SCAN": -0.03, "HSE06": -0.04, "PBEsol": -0.09}, {"member": "β-Si₃N₄(0001) with 6.0 F and 6.0 NH per nm²", "note": "2p3/2 of Cl in AlCl3, bonded to Al; counted from free AlCl3's Cl bonded to Al; its sort is unchecked against measurements", "r²SCAN": -1.81, "HSE06": -1.82, "PBEsol": -1.82}, {"member": "β-Si₃N₄(0001) with 6.0 NH₂ and 6.0 NH per nm²", "note": "2p3/2 of Cl in AlCl3, bonded to Al; counted from free AlCl3's Cl bonded to Al; its sort is unchecked against measurements", "r²SCAN": -3.23, "HSE06": -3.27, "PBEsol": -3.24}, {"member": "β-Si₃N₄(0001) with 6.0 OH and 6.0 NH per nm²", "note": "2p3/2 of Cl in AlCl3, bonded to Al; counted from free AlCl3's Cl bonded to Al; its sort is unchecked against measurements", "r²SCAN": -1.75, "HSE06": -1.78, "PBEsol": -1.75}], "agreement": {"margin": 0.1, "all methods": {"on_each_member's_sign": {"agree": 3, "disagree": 0, "too_close_to_tell": 1}, "on_each_pair's_order": {"agree": 5, "disagree": 0, "too_close_to_tell": 1}}, "HSE06 against r²SCAN": {"on_each_member's_sign": {"agree": 3, "disagree": 0, "too_close_to_tell": 1}, "on_each_pair's_order": {"agree": 5, "disagree": 0, "too_close_to_tell": 1}, "mean_difference": -0.0225, "mean_absolute_difference_as_percent_of_the_mean_size": 1.3, "mean_absolute_difference_in_changes_between_members_as_percent_of_their_mean_size": 1.1}, "PBEsol against r²SCAN": {"on_each_member's_sign": {"agree": 3, "disagree": 0, "too_close_to_tell": 1}, "on_each_pair's_order": {"agree": 5, "disagree": 0, "too_close_to_tell": 1}, "mean_difference": -0.02, "mean_absolute_difference_as_percent_of_the_mean_size": 1.2, "mean_absolute_difference_in_changes_between_members_as_percent_of_their_mean_size": 1.9}}}, {"quantity": "shift from the substrate's own line, of a surface atom that the species has changed, in eV", "methods_and_checks": ["Plane-wave PAW DFT in VASP 6.6.1, as the difference of total energies with and without a core hole, corrected on a surface for the hole's periodic images. Each functional takes the same structure, which r²SCAN+rVV10 in our DFT code relaxed, mostly from a learned potential's proposal. Each element's binding energies are tied to one measured line, so the functionals' agreement on their size shows little, and it's their changes between members that test them. The runs have a frozen core, and on our test molecules r²SCAN's 2p shifts of Al, Si, P and S were on average 6 to 7% larger than all-electron PySCF's, by up to 0.6 eV, and some metals' were off by as large a share or more. A small shift whose initial- and final-state parts nearly cancel can be off by a larger one. A member with unlike atoms of an element gives the sort that its note names. Unless the quantity names an element, that atom can be of another element from one member to the next, as the one that binds comes first. Outside metals each face has its own zero, its vacuum level, so a change of binding energy between faces includes that of their potentials, and spectra wouldn't show it as it stands. Members can differ in their site and coverage, and their own records have the known errors."], "members": [{"member": "bare β-Si₃N₄(0001)", "note": "2p3/2 of surface Si bonded to 3 N, and to Cl of the species; the mean of 1 at 0.49 and 1 at 1.31 in r²SCAN; its sort is unchecked against measurements", "r²SCAN": 0.9, "HSE06": 0.97, "PBEsol": 0.85}, {"member": "β-Si₃N₄(0001) with 6.0 NH₂ and 6.0 NH per nm²", "note": "1s of surface N bonded to 2 H and Si, and to Al of the species; its sort is unchecked against measurements", "r²SCAN": 2.6, "HSE06": 2.64, "PBEsol": 2.41}, {"member": "β-Si₃N₄(0001) with 6.0 OH and 6.0 NH per nm²", "note": "1s of surface N bonded to 2 H and 2 Si; its sort is unchecked against measurements", "r²SCAN": 2.78, "HSE06": 2.8, "PBEsol": 2.59}], "agreement": {"margin": 0.1, "all methods": {"on_each_member's_sign": {"agree": 3, "disagree": 0}, "on_each_pair's_order": {"agree": 3, "disagree": 0}}, "HSE06 against r²SCAN": {"on_each_member's_sign": {"agree": 3, "disagree": 0}, "on_each_pair's_order": {"agree": 3, "disagree": 0}, "mean_difference": 0.0433, "mean_absolute_difference_as_percent_of_the_mean_size": 2.1, "mean_absolute_difference_in_changes_between_members_as_percent_of_their_mean_size": 2.7}, "PBEsol against r²SCAN": {"on_each_member's_sign": {"agree": 3, "disagree": 0}, "on_each_pair's_order": {"agree": 3, "disagree": 0}, "mean_difference": -0.143, "mean_absolute_difference_as_percent_of_the_mean_size": 6.8, "mean_absolute_difference_in_changes_between_members_as_percent_of_their_mean_size": 7.4}}}]}